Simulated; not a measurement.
{"formula": "MgPtTaO6", "space_group": "P4_2nm", "property": "Bader charges", "method": {"name": "r²SCAN, with Bader's analysis of the density", "program": "our DFT code", "known_error": "In our tests on over 100 crystals, our DFT code's and VASP's mean charges of an element differed by 0.01 e in the median, and by about 0.3 e at most, in perchlorates, where our DFT code's match a calculation with all the electrons."}, "notes": ["A Bader charge is not an oxidation state: in a salt it's usually smaller, and in an alloy it also counts how the atoms share the space.", "Our own script averages the atoms' charges, and gives any maximum of the density on a bond between two like atoms of a non-metal or metalloid to those atoms.", "Electrons between the atoms, as in an electride, count as an atom's unless the density has a maximum there.", "The values leave out spin–orbit coupling.", "The remaining notes are on the crystal's structure and ground state.", "Without a U, r²SCAN can turn an insulating oxide or halide with moments into a metal.", "r²SCAN can give a metal moments that are too large, or that the real one lacks, and can choose the wrong order."], "structure": {"cell": {"a": 4.663, "c": 9.233}, "sites": [["Mg", "2a", 0, 0, 0], ["Pt", "2a", 0, 0, 0.3316], ["Ta", "2a", 0, 0, 0.669], ["O", "4c", 0.1888, 0.1888, 0.4996], ["O", "4c", 0.1979, 0.1979, 0.1715], ["O", "4c", 0.2036, 0.2036, 0.8243]], "relaxed_in": "r²SCAN", "starting_structure": "a calculated one from the Alexandria database"}, "values": {"mean_charges_e": {"Mg": 1.77, "Pt": 1.9, "Ta": 3.03, "O": -1.12}, "mean_basin_volumes_Å3": {"Mg": 4.6, "Pt": 11.7, "Ta": 9.1, "O": 12.5}}, "ground_state": {"method": "r²SCAN", "program": "our DFT code", "energy_above_hull_meV_per_atom": 78, "magnetic_order": "ferromagnetic"}, "notes_on_the_results": {"notes": ["The remaining notes are on the crystal's structure and ground state.", "Spin–orbit coupling takes the ground state's density of states at the Fermi level from 0.27 to 0.47 per eV per atom.", "Spin–orbit coupling takes the ground state's largest spin moment from 0.29 to 0.20 μB."]}, "run_times": {"this_property": ["Our DFT code, r²SCAN single point with Bader charges (18 atoms, 864 k-points, spin-polarised): 42 s on 16 vCPUs (AMD EPYC)."]}}